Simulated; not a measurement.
{"material": "amorphous Si₂₆Ag₁₆S₅₈", "nominal_atomic_percent": {"Ag": 16.0, "S": 58.0, "Si": 26.0}, "how_its_cells_were_made": "The learned potential PET-MAD-S 1.6 cooled 6 melts of about 100 atoms (starting temperature 1500 to 1800 K) at 17 to 20 K/ps, under 1 GPa and with its pressure corrected to DFT's, to 45% of their starting temperature, and then to 300 K in a few ps. VASP, in r²SCAN+rVV10 without spin, then relaxed each glass's atoms and volume at 0 K. The melts were cooled under a load, which was chosen to bring six trial glasses near their measured densities. So fast a quench leaves more disorder than a real glass has, and the composition may really crystallise or unmix.", "cell": "Number 6 of 6. One cell's values scatter about the glass's.", "atoms_in_the_cell": {"Ag": 16, "S": 58, "Si": 26}, "structure": {"method": "A learned potential's quench, last relaxed in r²SCAN+rVV10 by our DFT code.", "cubic_cell_side_angstrom": 13.041, "positions_angstrom": {"Ag": [[8.03, 8.85, 5.8], [6.68, 8.88, 10.35], [4.24, 8.96, 1.27], [10.68, 12.38, 7.81], [12.66, 2.45, 9.18], [2.31, 2.08, 8.89], [5.53, 8.32, 7.7], [10.26, 12.65, 4.39], [10.27, 9.28, 8.27], [8.4, 0.4, 6.31], [5.27, 0.78, 11.26], [3.34, 4.58, 7.51], [4.64, 11.02, 5.98], [8.85, 12.31, 11.57], [4.23, 10.42, 10.74], [2.37, 8.38, 11.87]], "S": [[5.23, 5.95, 8.29], [9.39, 7.27, 2.33], [5.87, 12.9, 7.21], [8.36, 5.77, 9.33], [9.61, 2.07, 4.89], [1.15, 9.06, 6.29], [6.48, 11.75, 10.77], [11.98, 11.66, 5.91], [7.49, 2.92, 11.66], [8.22, 8.03, 12.26], [10.32, 10.42, 10.47], [7.18, 3.17, 7.05], [3.91, 2.35, 6.11], [10.35, 1.23, 12.18], [7.92, 6.19, 5.84], [6.62, 9.35, 2.21], [11.65, 6.74, 9.4], [8.22, 11.11, 4.65], [3.11, 6.45, 1.53], [9.64, 3.0, 1.76], [2.15, 7.32, 9.45], [11.66, 7.94, 12.55], [0.88, 5.49, 11.79], [4.21, 11.2, 0.07], [7.72, 12.84, 1.63], [2.54, 9.65, 3.09], [6.38, 5.11, 1.17], [1.83, 6.4, 4.62], [1.67, 0.02, 4.26], [7.5, 9.96, 8.15], [1.84, 12.89, 7.52], [5.12, 5.35, 4.46], [0.84, 10.16, 12.97], [2.39, 12.71, 10.77], [10.45, 3.34, 8.13], [3.76, 10.05, 8.42], [12.12, 9.04, 2.94], [4.7, 2.41, 9.46], [4.89, 1.68, 0.65], [0.32, 10.15, 9.32], [8.72, 0.33, 8.89], [1.77, 0.35, 1.02], [13.02, 2.29, 5.93], [2.92, 3.34, 3.13], [9.7, 10.46, 0.81], [10.66, 8.32, 6.03], [12.41, 5.7, 1.84], [0.97, 4.34, 8.34], [4.85, 7.68, 12.06], [4.22, 4.28, 11.9], [12.16, 0.19, 9.81], [11.56, 0.03, 2.23], [11.33, 5.03, 5.11], [10.4, 4.76, 11.9], [13.03, 2.81, 0.51], [6.51, 2.37, 3.63], [5.03, 12.22, 3.33], [4.67, 8.65, 5.17]], "Si": [[10.08, 6.34, 6.26], [9.35, 3.06, 12.68], [0.54, 5.88, 9.69], [0.59, 12.48, 2.52], [2.28, 11.79, 12.75], [4.69, 3.27, 4.32], [10.24, 5.46, 8.37], [12.27, 4.74, 12.97], [3.28, 5.43, 3.4], [7.18, 11.97, 8.79], [2.63, 8.38, 4.9], [5.48, 2.0, 7.59], [1.9, 9.15, 8.29], [0.32, 0.16, 5.94], [11.39, 7.55, 1.57], [11.25, 1.77, 1.02], [0.83, 12.22, 9.32], [5.87, 3.48, 12.96], [5.98, 0.81, 2.3], [7.07, 5.27, 7.66], [8.42, 8.82, 1.21], [11.01, 3.1, 6.0], [10.02, 9.24, 12.09], [0.7, 10.15, 2.13], [6.99, 11.35, 3.01], [4.67, 5.93, 0.12]]}}, "density": {"method": "The volume that VASP's r²SCAN+rVV10 gave after the learned potential's quench.", "known_error": "It was about 4% under the measured density in 32 chalcogenide glasses and films.", "g_per_cm3": 3.23}, "thermal_conductivity": {"method": "Calculated by the harmonic theory of Allen and Feldman, in r²SCAN+rVV10 without spin, by our plane-wave PAW DFT code. That relaxed the cell's atoms again at its volume, to 0.003 eV/Å, and found its force constants by perturbation theory, at 420 eV and Γ. They were interpolated to 4×4×4 wavevectors, with the long-ranged forces of the Born charges. A mode's diffusivity sums its couplings to the others by the heat flux, and we gave that sum's delta function a Gaussian's standard deviation of 0.71 meV, which is four spacings of the lower half of the modes. The modes have Bose–Einstein statistics, and the structure is frozen at every temperature. Anharmonicity, the long free paths of sound waves, any electrons' heat and a film's interfaces are left out.", "known_error": "It usually reads low, and it failed its check on changes. For about 35 chalcogenide glasses and films at room temperature, it gave a median of about 0.75 of the measured value, and 0.6 to 1.15 for eight in ten. Most bulk selenides read about 0.7, as did Ge₂Sb₂Te₅, the best-measured film, while one laboratory's films and two Te-rich glasses mostly read high. It followed the changes among bulk Ge–Ga–Se glasses, but among like tellurides it did worse than assuming none. Other temperatures are unchecked, and many such glasses soften or crystallise below 600 K.", "at_300_k_w_per_m_k": 0.29, "along_x_y_and_z_at_300_k_w_per_m_k": [0.244, 0.337, 0.287], "by_temperature_w_per_m_k": {"100 K": 0.206, "150 K": 0.244, "200 K": 0.266, "250 K": 0.28, "300 K": 0.29, "400 K": 0.301, "500 K": 0.306, "600 K": 0.31}}, "dielectric_response": {"method": "Perturbation theory in r²SCAN+rVV10 by our DFT code, on one shifted k-point, with the ions' part from the harmonic modes at Γ. One soft mode can dominate that part in a cell.", "known_error": "These weren't checked against measurements, and defect levels in a quenched cell's gap can inflate them. In 99 chalcogenide cells the electronic constant was a median 6% above that of a method in VASP, and the static one 9%.", "electronic_dielectric_constant": 5.39, "static_dielectric_constant": 9.07, "mean_born_charges_e": {"Ag": 1.02, "S": -1.48, "Si": 2.68}}, "run_times": ["r²SCAN+rVV10 relaxation, perturbation theory with a field and Allen–Feldman sums in our DFT code (100 atoms): 626 s on 16 vCPUs (AMD EPYC)."]}